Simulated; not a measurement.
{"formula": "CePt", "space_group": "Cmcm", "property": "relaxed structure and ground state", "method": {"name": "PBE+D3", "program": "dft", "in_general": "The crystal is relaxed with density functional theory in a plane-wave PAW code, using PBE+D3, with spin. That is PBE, a GGA functional, with the D3(BJ) correction for dispersion forces. DFT starts from a learned potential's guess (PET-MAD or PET-OMat) where that lies near the starting structure, and from the starting structure too where the guess goes far. A few collinear magnetic orders are tried wherever a moment survives, and the relaxation keeps the starting symmetry unless such an order lowers it. All this is at 0 K, for perfectly ordered crystals, without zero-point energy, spin–orbit coupling or a Hubbard U."}, "notes": ["Ce's 4f electrons are in the valence. Functionals often place such levels poorly, and we haven't tested PBE+D3 on them."], "caution": "Some of these results are doubtful; see the notes after them.", "values": {"volume_Å3_per_atom": 22.74, "density_g_per_cm3": 12.24, "formation_energy_eV_per_atom": -0.958, "band_gap_eV": 0.0, "magnetic_order": "ferromagnetic", "net_spin_moment_μB_per_formula_unit": 0.49, "largest_atomic_spin_moment_μB": 0.43}, "structure": {"cell": {"a": 3.794, "b": 10.955, "c": 4.377}, "sites": [["Ce", "4c", 0, 0.1372, 0.25], ["Pt", "4c", 0, 0.4055, 0.25]], "relaxed_in": "PBE+D3", "starting_structure": "a measured one from the Crystallography Open Database", "before_relaxation": {"space_group": "Cmcm", "cell": {"a": 3.884, "b": 10.845, "c": 4.516}, "sites": [["Ce", "4c", 0, 0.1362, 0.25], ["Pt", "4c", 0, 0.414, 0.25]]}}, "measured": ["Measured at an unlisted temperature: a = 3.884 Å, b = 10.845 Å and c = 4.516 Å (Blanco et al., Journal of Magnetism and Magnetic Materials 108, 51, 1992; COD 1539783). The relaxed volume is 4.4% smaller. In the measured cell, the relaxed fractional coordinates put every atom within 0.10 Å of its measured place. One Pt atom's 2 nearest Pt in the measured crystal lie at a mean of 2.93 Å, and in the relaxed one the same atoms lie at a mean of 3.01 Å. Either the calculation or the measurement may be at fault, since published coordinates are often much less sure than the cell."], "notes_on_the_results": {"notes": ["Relaxed CePt: space group Cmcm, 4 atoms in the primitive cell, 22.74 Å³ per atom, 12.24 g/cm³", "Neighbours: Ce has 7 Pt (4 at 2.93, 1 at 2.94 and 2 at 3.17 Å) and 8 Ce (2 at 3.72, 2 at 3.79 and 4 at 3.81 Å). Pt has 7 Ce (4 at 2.93, 1 at 2.94 and 2 at 3.17 Å) and 2 Pt at 3.01 Å.", "Formation energy: −0.958 eV per atom, from fcc Ce (space group Fm-3m) and fcc Pt (space group Fm-3m).", "Magnetism: undecided, since the lowest states are too close to rank with confidence. One has opposed spins and no net moment, and the results here are for another, which is ferromagnetic, with a net moment of 0.49 μB per formula unit (μ₀M = 0.125 T). The moments within atomic spheres, whose radii are about 0.4 of each atom's shortest bond and so grow with it, are Ce 0.43 μB. DFT often gives a metal weak moments that the real one lacks, so these may not be real.", "This is the lowest state found from ten collinear starts. On the structure relaxed from parallel spins, rougher runs with fewer k-points give the states these energies in meV per Ce, by the share of Ce–Ce pairs that are opposed: parallel, 0; all at 3.72 Å and half at 5.79 Å, +2.5; half at 3.72 Å and half at 5.79 Å (0.3 μB on Ce), +4.2; half at 3.72 Å and all at 5.79 Å (0.2 μB on Ce), +4.4. With the full k-points, and relaxed only where that promised a gain, the best other state lies 1.7 meV per Ce higher. The list leaves out further states, from +4.8 up.", "Band gap (PBE+D3): none, so it is a metal. The density of states at the Fermi level, averaged over about 0.1 eV, is 2.47 per eV per atom. Its spin polarisation is 51%, in favour of the majority spin."]}, "run_times": {"this_calculation": ["PBE+D3 single point, 12 runs: from 5 s (4 atoms, 420 k-points, light settings) to 1.9 min (8 atoms, 210 k-points, spin-polarised, light settings) on 4 vCPUs, summing to 11 min.", "PBE+D3 single point, 4 runs (spin-polarised): from 15 s (8 atoms, 192 k-points, light settings) to 64 s (8 atoms, 210 k-points, light settings) on 16 vCPUs (AMD EPYC), summing to 2.4 min.", "PBE+D3 relaxation (4 atoms, 400 k-points, spin-polarised, 8 steps): 1.8 min on 4 vCPUs (AMD EPYC).", "PBE+D3 relaxation (4 atoms, 2,340 k-points, spin-polarised, 6 steps): 69 s on 16 vCPUs (AMD EPYC).", "PBE+D3 single point with band energies (4 atoms, 2,340 k-points, bands at 369 k-points, spin-polarised): 37 s on 16 vCPUs (AMD EPYC).", "s-dftd3, D3 dispersion energies at several volumes (4 atoms): 1 s on 4 vCPUs (AMD EPYC).", "Together these used 1.9 vCPU-hours."]}}